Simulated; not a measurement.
{"subject": "A step of wet etching: the Ge–Si bond of GeH₃–SiH₃, attacked in water by H₂O₂, as an oxidant, with 3 further water molecules", "context": "The cluster is a free molecule that stands for one site of SiGe, with no lattice to hold it. The etchant is met in peroxide baths. Clusters and etchants are crossed systematically, so this needn't be a workable etch, and one step's rate isn't a film's etch rate.", "cluster_smiles": "[GeH3:1][SiH3:2]", "etchant_smiles": "[OH:3][OH:4]", "numbered_atoms": "1 is the centre, 2 leaves it, and 3 or an atom like it attacks, and parts from 4. Protons on N, O, S and halogens are free to move, so the names are of the starting forms.", "total_charge": 0, "method": {"search": "A learned potential (OrbMol-v2), with a correction for the solvent that we fitted to DFT, searched at random for the complexes, intermediates and saddles, with protons passing directly or by way of the other molecules. It kept only paths on which the named etchant breaks the named bond, though a water may bind the centre too, and which leave the cluster's other bonds whole. So an attack by another of the molecules, on another bond or on a capping group may be faster. Most of that search ran on a quicker network that we taught to copy the potential, which then refined the lowest. All structures are closed shells, so no path by way of radicals, or of the solid's own electrons and holes, was searched.", "structures_and_vibrations": "B3LYP-D4 in PySCF, in a C-PCM continuum of water with SMD's radii (but at least 2 Å for metals), then converged the lowest candidates, followed each saddle downhill to both its ends by relaxations in short steps, and gave the vibrations, by differences of its forces. Its basis is def2-SVP on H to F, and def2-TZVP on heavier atoms without the main groups' f functions, with diffuse functions on N, chalcogens and halogens. Every structure, vibration and energy here is from DFT or beyond. ", "energies": "Final energies are single points by PySCF, in the def2-TZVPD basis with density fitting, in SMD's continuum of water at 25 °C, with SMD18's radii for Br and I and at least 2 Å for each metal. Elements past Kr have def2's scalar-relativistic core potentials, and there is no other relativity, no spin–orbit coupling and no counterpoise correction. The second continuum is C-PCM, with 1.2 times the van der Waals radii (1.32 Å for H, and at least 2.4 Å for metals) and no surface tensions. The values in a vacuum are on the same structures. There most ions with two or more negative charges don't bind their last electrons, which only the basis holds in. CCSD(T) is a composite estimate of its basis limit in a vacuum, with ωB97M-V's solvation energy added: Hartree–Fock in quadruple zeta, MP2's correlation extrapolated from triple and quadruple zeta (both by PySCF), and Psi4's DLPNO-CCSD(T) less its local MP2 in triple zeta, with its normal cut-offs, but for a tight one on pairs and looser ones on triples. The bases are jun-cc-pV(n+d)Z for H, B to F and Al to Cl, cc-pwCVnZ for the d block, and aug-cc-pwCVnZ less its highest diffuse shell for the heavier p block, with core potentials from Cu on. The d block's outer cores and the heavier p block's d shells are correlated, and other cores are frozen. On 14 small reactions of ours, the local approximation was 0.014 eV (0.6% of their mean size) from canonical CCSD(T) on average, and at most 0.04 eV (3%), and bound every complex a little too weakly.", "charges_and_bond_orders": "Charges, Wiberg's bond orders (both in intrinsic atomic orbitals) and frontier levels are ωB97M-V's in SMD. Atoms are numbered by their lines in that point's own structure, and angles are in degrees.", "free_energies": "A free energy adds to each method's energy the zero-point and thermal terms of a rigid rotor and harmonic oscillator, with Grimme's free-rotor entropy for soft modes, at 1 mol/L. Each state is the lowest arrangement that was found for it, with no symmetry number or entropy of conformers, so values are for one bond. Changes of conformer and of hydrogen bonds, the moves of protons away from an intermediate's centre or within the reactants' and products' complexes, and a metal's uptake of water are all taken to be fast.", "barriers_and_rates": "The barrier is the largest rise in free energy along the path, from the separate reactants, their complex, or any intermediate that is reached before that rise's top. B3LYP-D4, with estimated thermal terms, judges which minima off the path are so reached. But where such a minimum seemed deep enough to raise the barrier, and its way in lay within about 30 kJ/mol of that top, ωB97M-V at 25 °C settles it for all methods. Every method's barrier is along the path that is lowest by ωB97M-V, which needn't be its own lowest. Rates are Eyring's, with no tunnelling or recrossing. The continuum is that of pure water at 25 °C at every temperature, which is a rough stand-in for a hot or concentrated bath, and its own entropy is counted in the energy. Bringing molecules together costs a gas's entropy here, so a barrier from the separate reactants probably grows too fast with temperature, by roughly 15 kJ/mol in 100 K, and these rates give no reliable activation energy."}, "known_errors": "These calculations missed their check against measurements, in every method. On 31 measured rates of molecules in water, ωB97M-V's barriers are 13 kJ/mol (17%) off on average, which is over a hundredfold in rate. It orders 49 of 53 clearly different pairs of molecules' rates rightly, but its differences are about as far off as the measured ones are large. Against 19 etch rates of Si, Ge and their compounds, each taken as one site's barrier, it's 27 kJ/mol (30%) off, and orders only 16 of 21 clear pairs rightly, so it doesn't predict selectivities. Its 22 activation energies are 30 kJ/mol (51%) too low on average. No molecule tested an oxidation, fluoride's attack on Si, or any bond of Si or Ge but Si–O, and nothing tested HfO₂, ZrO₂, a low-k film or any III–V compound but AlN. For bonds of Ge, ωB97M-V rightly makes SiGe slower than Si in TMAH, but with a barrier 40 kJ/mol (46%) too high. That of Ge in H₂O₂ is 57 (83%) too high, which wrongly makes it slower than Si there, though it really etches far faster. In our oxidations by peroxides, ωB97M-V is on average 14 kJ/mol (about 12% of the barrier) above CCSD(T) at 100 highest saddles whose O–O is over 1.7 Å, by up to 49, but on average level with it at 292 shorter ones. So a barrier with a long O–O is probably too high, and its choice between two mechanisms with unlike O–O lengths is unreliable. The products' complex is the lowest oxidised form that was found, which may lie further steps beyond the last saddle. In our own tests, three new searches in place of the one, with an earlier and less thorough way of following them up, moved 102 barriers by 4 kJ/mol (6%) on average, 13 of them by over 10, and by at most 26. Converging and vibrating the structures again in a triple-zeta basis on every atom moved 21 smaller cases' barriers by 1.2 kJ/mol (1.4%) on average, and by at most 4. The forces leave out the grid's response. Adding it, on a finer grid, moved 34 structures' free energies by 0.3 kJ/mol on average (0.4% of a typical barrier), and by at most 3.", "separate_reactants": {"about": "The zero of every level is the cluster alone at 1 mol/L, and the etchant together with its waters at 1 mol/L, each in the continuum.", "cluster": {"centre": "Ge2", "centre's_charge": 0.23, "centre's_neighbours": [{"atoms": "Ge2–Si1", "group": "SiH₃, which leaves", "length_ang": 2.39, "bond_order": 1.01, "charge": 0.43}, {"atoms": "Ge2–H6", "group": "H", "length_ang": 1.542, "bond_order": 0.97, "charge": -0.09, "angle_from_the_leaving_atom": 111}, {"atoms": "Ge2–H7", "group": "H", "length_ang": 1.542, "bond_order": 0.97, "charge": -0.09, "angle_from_the_leaving_atom": 111}, {"atoms": "Ge2–H8", "group": "H", "length_ang": 1.542, "bond_order": 0.97, "charge": -0.09, "angle_from_the_leaving_atom": 111}], "highest_filled_eV": -10.049, "lowest_empty_eV": 1.314}, "etchant_with_its_waters": {"molecules": "H₂O₂ + 3 H₂O", "highest_filled_eV": -10.452}}, "mechanism": "oxidation in several steps", "lowest_path_found": [{"point": "the reactants' complex", "molecules": "GeSiH₆ + H₂O₂ + 3 H₂O", "free_energy_at_25_C_kJ_per_mol": {"ωB97M-V": 25.1, "PBE0-D3(BJ)": 25.3, "r²SCAN-D4": 25.1, "LC-ωPBE-D3(BJ)": 25.0, "CCSD(T)": 27.4, "ωB97M-V in C-PCM": 31.9}, "energy_without_thermal_terms_by_ωB97M-V_kJ_per_mol": -16.9, "centre": "Ge1", "centre's_charge": 0.21, "centre's_neighbours": [{"atoms": "Ge1–Si2", "group": "SiH₃, which leaves", "length_ang": 2.39, "bond_order": 1.01, "charge": 0.43}, {"atoms": "Ge1–H8", "group": "H", "length_ang": 1.543, "bond_order": 0.97, "charge": -0.09, "angle_from_the_leaving_atom": 111}, {"atoms": "Ge1–H9", "group": "H", "length_ang": 1.539, "bond_order": 0.97, "charge": -0.09, "angle_from_the_leaving_atom": 112}, {"atoms": "Ge1–H10", "group": "H", "length_ang": 1.544, "bond_order": 0.97, "charge": -0.08, "angle_from_the_leaving_atom": 110}], "imaginary_modes_counted_as_real_per_cm": ["5i"]}, {"point": "saddle 1", "what": "Between the two ends of its descents, Si2–O4 forms, H19 moves from O4 to O6 and H20 moves from O6 to O7.", "unstable_mode_per_cm": "398i", "that_mode_mostly_changes": ["O6–H20", "O7–H20"], "free_energy_at_25_C_kJ_per_mol": {"ωB97M-V": 101.6, "PBE0-D3(BJ)": 92.8, "r²SCAN-D4": 80.9, "LC-ωPBE-D3(BJ)": 101.8, "CCSD(T)": 115.8, "ωB97M-V in C-PCM": 108.7}, "energy_without_thermal_terms_by_ωB97M-V_kJ_per_mol": 57.6, "note": "By ωB97M-V, with the thermal terms, it lies under a neighbouring minimum, and so is no barrier from that side.", "centre": "Ge1", "centre's_charge": 0.17, "centre's_neighbours": [{"atoms": "Ge1–Si2", "group": "SiH₃(O), which leaves", "length_ang": 2.407, "bond_order": 0.94, "charge": 0.53}, {"atoms": "Ge1–H8", "group": "H", "length_ang": 1.546, "bond_order": 0.96, "charge": -0.11, "angle_from_the_leaving_atom": 118}, {"atoms": "Ge1–H9", "group": "H", "length_ang": 1.551, "bond_order": 0.97, "charge": -0.1, "angle_from_the_leaving_atom": 110}, {"atoms": "Ge1–H10", "group": "H", "length_ang": 1.551, "bond_order": 0.97, "charge": -0.1, "angle_from_the_leaving_atom": 109}], "other_changing_bonds": [{"atoms": "Si2–O4", "length_ang": 2.073, "bond_order": 0.26}, {"atoms": "O4–H19", "length_ang": 1.55, "bond_order": 0.18}, {"atoms": "O6–H19", "length_ang": 1.028, "bond_order": 0.66}, {"atoms": "O6–H20", "length_ang": 1.283, "bond_order": 0.36}, {"atoms": "O7–H20", "length_ang": 1.148, "bond_order": 0.48}], "other_imaginary_modes_counted_as_real_per_cm": ["18i"]}, {"point": "intermediate 1", "what": "an intermediate with the bond whole", "molecules": "GeSiH₇O₂⁻ + H₃O⁺ + 2 H₂O", "free_energy_at_25_C_kJ_per_mol": {"ωB97M-V": 105.2, "PBE0-D3(BJ)": 97.1, "r²SCAN-D4": 85.5, "LC-ωPBE-D3(BJ)": 106.3, "CCSD(T)": 118.7, "ωB97M-V in C-PCM": 112.8}, "energy_without_thermal_terms_by_ωB97M-V_kJ_per_mol": 56.1, "centre": "Ge1", "centre's_charge": 0.16, "centre's_neighbours": [{"atoms": "Ge1–Si2", "group": "SiH₃(O), which leaves", "length_ang": 2.409, "bond_order": 0.93, "charge": 0.54}, {"atoms": "Ge1–H8", "group": "H", "length_ang": 1.547, "bond_order": 0.96, "charge": -0.11, "angle_from_the_leaving_atom": 119}, {"atoms": "Ge1–H9", "group": "H", "length_ang": 1.551, "bond_order": 0.97, "charge": -0.1, "angle_from_the_leaving_atom": 110}, {"atoms": "Ge1–H10", "group": "H", "length_ang": 1.551, "bond_order": 0.97, "charge": -0.1, "angle_from_the_leaving_atom": 109}]}, {"point": "saddle 2", "what": "Between the two ends of its descents, Ge1–O3 forms, Ge1–Si2 breaks, O3–O4 breaks and H14 moves from O5 to O4.", "unstable_mode_per_cm": "534i", "that_mode_mostly_changes": ["O3–O4", "O4–H14", "Ge1–O3"], "free_energy_at_25_C_kJ_per_mol": {"ωB97M-V": 137.8, "PBE0-D3(BJ)": 121.7, "r²SCAN-D4": 89.3, "LC-ωPBE-D3(BJ)": 157.1, "CCSD(T)": 142.2, "ωB97M-V in C-PCM": 141.8}, "energy_without_thermal_terms_by_ωB97M-V_kJ_per_mol": 90.4, "centre": "Ge1", "centre's_charge": 0.15, "centre's_neighbours": [{"atoms": "Ge1–Si2", "group": "SiH₃(O), which leaves", "length_ang": 2.505, "bond_order": 0.73, "charge": 0.68}, {"atoms": "Ge1–O3", "group": "O(O)(Si)", "length_ang": 2.63, "bond_order": 0.16, "charge": -0.56, "hydrogen_bonds_accepted": 1, "angle_from_the_leaving_atom": 41}, {"atoms": "Ge1–H8", "group": "H", "length_ang": 1.554, "bond_order": 0.96, "charge": -0.11, "angle_from_the_leaving_atom": 106}, {"atoms": "Ge1–H9", "group": "H", "length_ang": 1.554, "bond_order": 0.96, "charge": -0.1, "angle_from_the_leaving_atom": 104}, {"atoms": "Ge1–H10", "group": "H", "length_ang": 1.549, "bond_order": 0.95, "charge": -0.11, "angle_from_the_leaving_atom": 127}], "other_changing_bonds": [{"atoms": "Si2–O3", "length_ang": 1.81, "bond_order": 0.45}, {"atoms": "O3–O4", "length_ang": 1.623, "bond_order": 0.8}, {"atoms": "O4–H14", "length_ang": 1.401, "bond_order": 0.26}, {"atoms": "O5–H14", "length_ang": 1.076, "bond_order": 0.57}]}, {"point": "the products' complex", "molecules": "GeSiH₆O + 4 H₂O", "free_energy_at_25_C_kJ_per_mol": {"ωB97M-V": -404.5, "PBE0-D3(BJ)": -385.4, "r²SCAN-D4": -395.9, "LC-ωPBE-D3(BJ)": -397.9, "CCSD(T)": -407.1, "ωB97M-V in C-PCM": -394.9}, "energy_without_thermal_terms_by_ωB97M-V_kJ_per_mol": -457.5, "centre": "Ge1", "centre's_charge": 0.82, "centre's_neighbours": [{"atoms": "Ge1–Si2", "group": "SiH₃(O), which leaves", "length_ang": 3.183, "bond_order": 0, "charge": 1.01}, {"atoms": "Ge1–O4", "group": "O(Si)", "length_ang": 1.832, "bond_order": 0.69, "charge": -0.97, "hydrogen_bonds_accepted": 1}, {"atoms": "Ge1–H8", "group": "H", "length_ang": 1.536, "bond_order": 0.94, "charge": -0.09}, {"atoms": "Ge1–H9", "group": "H", "length_ang": 1.536, "bond_order": 0.94, "charge": -0.1}, {"atoms": "Ge1–H10", "group": "H", "length_ang": 1.53, "bond_order": 0.95, "charge": -0.09}], "imaginary_modes_counted_as_real_per_cm": ["18i"]}], "barrier": {"at_25_C_kJ_per_mol": {"ωB97M-V": 137.8, "PBE0-D3(BJ)": 121.7, "r²SCAN-D4": 89.3, "LC-ωPBE-D3(BJ)": 157.1, "CCSD(T)": 142.2, "ωB97M-V in C-PCM": 141.8}, "range_over_the_methods_kJ_per_mol": 67.8, "that_range_as_percent_of_ωB97M-V's_barrier": 49, "by_ωB97M-V_it_runs": "from the separate reactants to saddle 2", "its_parts_by_ωB97M-V_kJ_per_mol": {"energy_in_a_vacuum": 99.1, "the_continuum": -8.7, "zero_point_energy": -2.5, "thermal_enthalpy": -2.6, "minus_T_times_entropy": 52.5}, "the_same_rise_by_the_structures'_B3LYP-D4_kJ_per_mol": 130.0}, "rates": [{"celsius": 25, "barrier_by_ωB97M-V_kJ_per_mol": 137.8, "log10_of_the_rate_per_second_with_1_mol_per_L_of_etchant": {"ωB97M-V": -11.3, "PBE0-D3(BJ)": -8.5, "r²SCAN-D4": -2.9, "LC-ωPBE-D3(BJ)": -14.7, "CCSD(T)": -12.1, "ωB97M-V in C-PCM": -12.0}, "log10_of_the_dilute_rate_constant_from_the_separate_reactants_by_ωB97M-V_L_per_mol_s": -11.3}, {"celsius": 80, "barrier_by_ωB97M-V_kJ_per_mol": 148.0, "log10_of_the_rate_per_second_with_1_mol_per_L_of_etchant": {"ωB97M-V": -9.0, "PBE0-D3(BJ)": -6.6, "r²SCAN-D4": -1.9, "LC-ωPBE-D3(BJ)": -11.9, "CCSD(T)": -9.7, "ωB97M-V in C-PCM": -9.6}}], "another_path": {"mechanism": "oxidation in one step", "points": ["the reactants' complex", {"point": "saddle 3", "what": "Between the two ends of its descents, Ge1–O3 forms, Si2–O3 forms, Ge1–Si2 breaks, O3–O4 breaks, H14 moves from O5 to O4, H17 moves from O6 to O7, H18 moves from O3 to O6 and H21 moves from O7 to O5.", "unstable_mode_per_cm": "532i", "that_mode_mostly_changes": ["O3–O4", "Ge1–O3"], "free_energy_at_25_C_kJ_per_mol": {"ωB97M-V": 140.1, "PBE0-D3(BJ)": 120.1, "r²SCAN-D4": 85.0, "LC-ωPBE-D3(BJ)": 160.5, "CCSD(T)": 141.4, "ωB97M-V in C-PCM": 145.8}, "energy_without_thermal_terms_by_ωB97M-V_kJ_per_mol": 94.1, "centre": "Ge1", "centre's_charge": 0.15, "centre's_neighbours": [{"atoms": "Ge1–Si2", "group": "SiH₃(O), which leaves", "length_ang": 2.526, "bond_order": 0.68, "charge": 0.69}, {"atoms": "Ge1–O3", "group": "O(O)(Si)", "length_ang": 2.596, "bond_order": 0.18, "charge": -0.57, "hydrogen_bonds_accepted": 1, "angle_from_the_leaving_atom": 41}, {"atoms": "Ge1–H8", "group": "H", "length_ang": 1.556, "bond_order": 0.95, "charge": -0.12, "angle_from_the_leaving_atom": 104}, {"atoms": "Ge1–H9", "group": "H", "length_ang": 1.554, "bond_order": 0.96, "charge": -0.1, "angle_from_the_leaving_atom": 106}, {"atoms": "Ge1–H10", "group": "H", "length_ang": 1.55, "bond_order": 0.95, "charge": -0.11, "angle_from_the_leaving_atom": 127}], "other_changing_bonds": [{"atoms": "Si2–O3", "length_ang": 1.794, "bond_order": 0.48}, {"atoms": "O3–O4", "length_ang": 1.653, "bond_order": 0.77}, {"atoms": "O5–H21", "length_ang": 1.424, "bond_order": 0.25}, {"atoms": "O6–H17", "length_ang": 1.441, "bond_order": 0.24}, {"atoms": "O7–H17", "length_ang": 1.06, "bond_order": 0.59}, {"atoms": "O7–H21", "length_ang": 1.067, "bond_order": 0.58}]}, "the products' complex"], "barrier_at_25_C_kJ_per_mol": {"ωB97M-V": 140.1, "PBE0-D3(BJ)": 120.1, "r²SCAN-D4": 85.0, "LC-ωPBE-D3(BJ)": 160.5, "CCSD(T)": 141.4, "ωB97M-V in C-PCM": 145.8}}, "net_reaction": {"about": "That bond's reaction with the neutral reagent, between separate molecules in the continuum with no explicit water, each at 1 mol/L but for water, which is pure. The path's own products may differ from these, as by taking up water. Against eight measured equilibria, ωB97M-V's net reactions are 28 kJ/mol (109%) too favourable for the four in which HF replaces a borate's OH, and 6 (47%) off on average for the rest.", "smiles": "OO + [SiH3][GeH3] >> O + [SiH3][O][GeH3]", "free_energy_at_25_C_kJ_per_mol": {"ωB97M-V": -427.3, "PBE0-D3(BJ)": -405.8, "r²SCAN-D4": -416.5, "LC-ωPBE-D3(BJ)": -420.4, "CCSD(T)": -434.1, "ωB97M-V in C-PCM": -424.4}, "energy_without_thermal_terms_by_ωB97M-V_kJ_per_mol": -441.3}, "starts_in_the_search": 7932, "series": ["Ge–SiH₃, with H or SiH₃ on the centre, in which what changes is the number of SiH₃ groups on the centre", "Ge–SiH₃, with H or OH on the centre, in which what changes is the number of OH groups on the centre", "Ge–SiH₃, with H or F on the centre, in which what changes is the number of F groups on the centre", "MH₃–M′H₃, in which what changes is the elements M and M′", "GeH₃–SiH₃ with each etchant"], "structures_ang": {"the separate cluster": ["Si -0.064 -1.006 -0.659", "Ge 0.063 0.990 0.649", "H -1.444 -1.201 -1.174", "H 0.865 -0.924 -1.816", "H 0.305 -2.189 0.162", "H -0.323 2.220 -0.197", "H 1.495 1.201 1.182", "H -0.896 0.911 1.854"], "the reactants' complex": ["Ge -1.143 -1.919 -0.068", "Si -0.339 -1.897 -2.319", "O 1.292 1.912 -1.372", "O -0.121 1.645 -1.495", "O 0.246 0.606 2.454", "O -1.026 2.521 0.889", "O 2.085 0.087 0.443", "H -0.036 -2.381 0.903", "H -1.628 -0.528 0.377", "H -2.326 -2.902 0.062", "H 0.993 -1.249 -2.406", "H -0.211 -3.294 -2.813", "H -1.288 -1.175 -3.206", "H 1.602 1.192 -0.754", "H 0.585 0.838 3.334", "H -0.349 -0.147 2.600", "H 1.979 -0.839 0.179", "H -0.586 1.901 1.516", "H -0.487 2.018 -0.646", "H 1.457 0.210 1.192", "H -0.697 3.400 1.130"], "saddle 1": ["Ge -1.019 -1.898 0.778", "Si -0.210 -0.279 2.365", "O 0.882 2.082 0.990", "O 0.335 0.774 0.664", "O -1.265 1.258 -1.399", "O 2.024 -0.130 -1.047", "O 0.564 0.335 -2.928", "H -0.582 -1.763 -0.698", "H -2.570 -1.905 0.773", "H -0.599 -3.319 1.233", "H 1.237 -0.248 2.718", "H -0.685 -1.097 3.581", "H -0.992 0.956 2.672", "H 0.127 2.524 1.422", "H -0.750 1.075 -0.556", "H -2.043 0.680 -1.356", "H -0.240 0.730 -2.415", "H 2.143 -1.086 -0.929", "H 1.401 0.181 -0.291", "H 1.311 0.088 -2.092", "H 0.931 1.042 -3.486"], "intermediate 1": ["Ge -1.017 -1.898 0.774", "Si -0.234 -0.250 2.348", "O 0.878 2.079 1.001", "O 0.316 0.775 0.679", "O -1.207 1.267 -1.399", "O 2.071 -0.184 -1.034", "O 0.532 0.351 -2.923", "H -0.653 -1.742 -0.721", "H -2.564 -1.991 0.835", "H -0.505 -3.298 1.203", "H 1.205 -0.216 2.738", "H -0.723 -1.081 3.555", "H -1.035 0.973 2.664", "H 0.128 2.536 1.424", "H -0.710 1.078 -0.538", "H -1.999 0.707 -1.376", "H -0.270 0.764 -2.352", "H 2.175 -1.140 -0.906", "H 1.453 0.126 -0.299", "H 1.255 0.090 -2.189", "H 0.904 1.054 -3.483"], "saddle 2": ["Ge -1.253 1.998 -1.290", "Si -2.494 0.448 0.237", "O -0.839 -0.249 0.013", "O -0.585 -1.678 0.741", "O 1.414 -2.428 -0.513", "O 3.087 -0.592 -0.151", "O 1.361 1.033 1.091", "H -1.274 3.392 -0.605", "H -2.173 2.127 -2.536", "H 0.185 1.807 -1.834", "H -3.648 1.461 0.106", "H -3.230 -0.742 -0.289", "H -2.428 0.458 1.734", "H 0.552 -2.128 0.057", "H -0.321 -1.388 1.633", "H 1.753 -3.261 -0.140", "H 2.521 0.080 0.326", "H 3.355 -0.169 -0.982", "H 2.153 -1.688 -0.391", "H 0.529 0.628 0.744", "H 1.335 0.889 2.049"], "the products' complex": ["Ge -1.058 2.142 0.193", "Si -1.685 -0.529 1.807", "O -0.139 -0.950 -2.123", "O -0.713 0.671 1.228", "O 0.893 -2.466 -0.061", "O 1.958 -0.091 0.846", "O 1.953 0.832 -1.799", "H -2.077 2.985 0.974", "H -1.622 1.620 -1.136", "H 0.308 2.818 0.049", "H -2.782 0.041 2.631", "H -0.848 -1.421 2.642", "H -2.287 -1.306 0.693", "H -0.939 -0.524 -1.778", "H 1.172 0.257 -1.992", "H 1.579 -3.078 -0.367", "H 0.156 -1.557 -1.401", "H 1.065 0.234 1.094", "H 1.382 -1.698 0.327", "H 2.088 0.287 -0.055", "H 1.595 1.732 -1.769"], "saddle 3": ["Ge -2.105 -1.742 1.113", "Si -0.008 -0.509 1.795", "O 0.252 -1.209 0.164", "O 1.745 -0.977 -0.506", "O 2.320 1.604 -0.567", "O -0.906 0.107 -1.882", "O 0.252 2.317 -1.750", "H -3.262 -0.804 1.565", "H -2.187 -2.986 2.041", "H -2.487 -2.239 -0.305", "H 1.306 -1.001 2.326", "H 0.061 0.943 1.456", "H -0.712 -0.390 3.155", "H 2.154 0.619 -0.465", "H 2.269 -1.542 0.088", "H 2.348 1.963 0.334", "H -0.284 1.407 -1.838", "H -0.529 -0.416 -1.119", "H -1.860 0.158 -1.715", "H 0.475 2.626 -2.646", "H 1.159 2.072 -1.245"]}, "run_times": ["search by a learned potential (OrbMol-v2) plus a model of solvation, 2 runs (13 to 21 atoms): 121 to 1,491 s each on 16 vCPUs (AMD EPYC).", "convergence of saddles, with the descents to their ends, by B3LYP-D4 in C-PCM water, in PySCF, 3 runs (21 atoms): 423 to 1,255 s each on 8 vCPUs (AMD EPYC, Intel Xeon).", "relaxation of the lowest candidates by B3LYP-D4 in C-PCM water, in PySCF, 3 runs (21 atoms): 230 to 301 s each on 8 vCPUs (AMD EPYC).", "vibrations by B3LYP-D4 in C-PCM water, in PySCF, 6 runs (21 atoms): 275 to 435 s each on 16 vCPUs (AMD EPYC, Intel Xeon).", "search by a learned potential (OrbMol-v2) plus a model of solvation, 4 runs (3 to 9 atoms): 10 to 168 s each on 4 vCPUs (AMD EPYC).", "relaxation of the lowest candidates by B3LYP-D4 in C-PCM water, in PySCF, 5 runs (3 to 13 atoms): 14 to 130 s each on 4 vCPUs (AMD EPYC).", "vibrations by B3LYP-D4 in C-PCM water, in PySCF, 5 runs (3 to 13 atoms): 7 to 184 s each on 4 vCPUs (AMD EPYC, Intel Xeon).", "def2-TZVPD single points in PySCF, in four functionals in SMD water, and in ωB97M-V also in C-PCM and a vacuum, 11 runs (3 to 21 atoms): 18 to 625 s each on 4 vCPUs (AMD EPYC, Intel Xeon)."]}